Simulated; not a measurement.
{"formula": "Ba2MgBiSb", "space_group": "Cmc2_1", "property": "electronic permittivity and Born charges", "method": {"name": "HSE06 perturbation theory, with the ions held, on the structure from r²SCAN+rVV10", "program": "dft", "known_error": "In our tests of HSE06 on 19 crystals without moments, the electronic permittivity was typically 2% from the measured one, and at worst 35% too low."}, "notes": ["The structure's stability wasn't tested in HSE06.", "The remaining notes are on the crystal's structure and ground state.", "The ground state's two gaps alone don't show whether spin–orbit coupling has inverted the bands.", "Without spin–orbit coupling, the gap in r²SCAN+rVV10 of a compound of Pb, Bi or Po can be far wider than the real one, as it is in PbTe and Bi₂Te₃.", "With spin–orbit coupling a gap in r²SCAN+rVV10 is usually too narrow, unless the bands are inverted, so it needn't be nearer the real one than the gap without."], "caution": "Some of these results are doubtful; see the notes after them.", "values": {"electronic_permittivity": null, "refractive_index": null, "principal_refractive_indices": null, "birefringence": null, "reflectance_below_the_gap": null, "electronic_polarisability_Å3_per_formula_unit": null, "electronic_permittivity_tensor": null, "born_charges_e": null}, "structure": {"cell": {"a": 4.957, "b": 18.597, "c": 8.423}, "sites": [["Ba", "4a", 0, 0.033, 0], ["Ba", "4a", 0, 0.2022, 0.3171], ["Mg", "4a", 0, 0.4085, 0.145], ["Bi", "4a", 0, 0.1693, 0.7258], ["Sb", "4a", 0, 0.44, 0.7946]], "relaxed_in": "r²SCAN+rVV10", "starting_structure": "a calculated one from the Open Quantum Materials Database"}, "ground_state": {"method": "r²SCAN+rVV10", "program": "dft", "energy_above_hull_meV_per_atom": 5, "magnetic_order": "none"}, "notes_on_the_results": {"notes": ["Those differ slightly, which adds to the error of any difference between the runs, and can by itself fail a check.", "The numbers that follow are only as calculated, and are too unsure to count as results. The response to a field didn't converge with the k-points of our usual mesh, and no finer one was run.", "Electronic permittivity ε∞, with the ions held: 9.11 along a, 8.54 along b and 8.72 along c, with a mean of 8.79. Well below the gap and above the vibrations, the mean gives a refractive index of 2.964, and the birefringence is 0.096.", "Born charges in e, as means over directions: Ba1 +2.13 (principal values +1.50, +2.36 and +2.53), Ba2 +2.49 (principal values +1.71, +2.36 and +3.41), Mg +1.75 (principal values +1.50, +1.62 and +2.14), Bi −3.04 (principal values −3.38, −3.06 and −2.68), Sb −3.34 (principal values −3.63, −3.48 and −2.90).", "Where the gap without exact exchange is narrow or closed, as it is here, HSE06's electronic permittivity can be far off.", "Spin–orbit coupling may invert the bands, and these values, which leave it out, could then be far off."]}, "run_times": {"this_property": ["HSE06 single point (10 atoms, 24 k-points): 58 s on 16 vCPUs (Intel Xeon).", "HSE06 DFPT permittivity and Born charges with their ground state (10 atoms, 24 k-points): 12 min on 32 vCPUs (AMD EPYC).", "r²SCAN DFPT permittivity and Born charges with their ground state (10 atoms, 24 k-points): 48 s on 16 vCPUs (AMD EPYC).", "r²SCAN DFPT permittivity and Born charges with their ground state (10 atoms, 60 k-points, 225-point k-mesh for the density and further k-points of its own for the field's response): 76 s on 16 vCPUs (AMD EPYC).", "Together these used 7.0 vCPU-hours."]}}